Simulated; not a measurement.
{"formula": "La2Rh3ZnAs4", "space_group": "P-4m2", "property": "electric field gradients and quadrupole couplings", "method": {"name": "r²SCAN", "program": "dft", "known_error": "In our tests on 74 crystals, 83 quadrupole couplings of various elements lay typically 10% from the measured ones, and within 25% four times in five, though small ones can be far off."}, "notes": ["The gradients are for atoms at rest. Vzz is the tensor's principal value of largest size. A coupling is the size of eQVzz/h, for the isotope's tabulated quadrupole moment Q (Stone, IAEA, INDC(NDS)-0833, 2021). A site's number counts its element's sites in the structure's order."], "caution": "Some of these results are doubtful; see the notes after them.", "structure": {"cell": {"a": 4.344, "c": 10.041}, "sites": [["La", "2g", 0, 0.5, 0.2578], ["Rh", "1a", 0, 0, 0], ["Rh", "2g", 0, 0.5, 0.6147], ["Zn", "1b", 0.5, 0.5, 0], ["As", "1c", 0.5, 0.5, 0.5], ["As", "1d", 0, 0, 0.5], ["As", "2g", 0, 0.5, 0.8609]], "relaxed_in": "r²SCAN", "starting_structure": "a calculated one from the Alexandria database"}, "values": {"sites": {"La": {"Vzz_1e21_V_per_m2": -2.09, "asymmetry": 0.11, "isotope": "139La", "quadrupole_coupling_size_MHz": 10.4, "highest_NQR_line_MHz": 2.23}, "Rh1": {"Vzz_1e21_V_per_m2": -1.99, "asymmetry": 0.0}, "Rh2": {"Vzz_1e21_V_per_m2": -3.76, "asymmetry": 0.42}, "Zn": {"Vzz_1e21_V_per_m2": -0.88, "asymmetry": 0.0, "isotope": "67Zn", "quadrupole_coupling_size_MHz": 2.59, "highest_NQR_line_MHz": 0.778}, "As1": {"Vzz_1e21_V_per_m2": -8.23, "asymmetry": 0.0, "Vzz_axis": "along c", "isotope": "75As", "quadrupole_coupling_size_MHz": 61.9, "highest_NQR_line_MHz": 30.9}, "As2": {"Vzz_1e21_V_per_m2": -9.66, "asymmetry": 0.0, "Vzz_axis": "along c", "isotope": "75As", "quadrupole_coupling_size_MHz": 72.6, "highest_NQR_line_MHz": 36.3}, "As3": {"Vzz_1e21_V_per_m2": -4.41, "asymmetry": 0.87, "Vzz_axis": "at right angles to c", "isotope": "75As", "quadrupole_coupling_size_MHz": 33.2, "highest_NQR_line_MHz": 18.6}}}, "ground_state": {"method": "r²SCAN", "program": "dft", "energy_above_hull_meV_per_atom": 73, "magnetic_order": "none"}, "notes_on_the_results": {"notes": ["By Löwdin's projections, As1's p orbital along the axis of Vzz holds 1.26 electrons, and the two across it 1.11 each on average; As2's p orbital along the axis of Vzz holds 1.27 electrons, and the two across it 1.10 each on average; As3's p orbital along the axis of Vzz holds 1.29 electrons, and the two across it 1.29 each on average. These counts move charge from anions to cations, so they compare only between sites with like neighbours, and to about 0.03 electron. In our tests an imbalance of under 0.2 electron followed the gradient poorly.", "At La, Rh1, Rh2 and Zn, a coarser mesh of k-points may change the gradient by up to a quarter, or by 0.04 × 10²¹ V/m² where it is small.", "Where the asymmetry is near 1, Vzz's sign and axis say little."]}, "run_times": {"this_property": ["r²SCAN single point with electric field gradients (10 atoms, 2,048 k-points): 38 s on 16 vCPUs (AMD EPYC).", "r²SCAN single point with electric field gradients (10 atoms, 968 k-points): 45 s on 4 vCPUs (AMD EPYC).", "r²SCAN single point (10 atoms, 486 k-points): 45 s on 4 vCPUs (AMD EPYC).", "Together these used 16 vCPU-minutes."]}}